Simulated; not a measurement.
{"formula": "Cr(OH)3", "space_group": "R-3", "property": "band gap", "method": {"name": "HSE06, without phonons or spin–orbit coupling", "program": "dft", "known_error": "In our tests on 44 magnetic insulators of 3d metals, HSE06 missed the measured gap, mostly an edge of absorption, by 0.7 eV on average, and was usually too wide."}, "notes": ["Excitations within a partly filled d shell can absorb light far below this gap.", "The remaining notes are on the crystal's structure and ground state.", "r²SCAN+U can choose the wrong magnetic order, or give one to a crystal that really has none."], "structure": {"cell": {"a": 10.528, "c": 6.49}, "sites": [["Cr", "3a", 0, 0, 0], ["Cr", "9e", 0.5, 0, 0], ["O", "18f", 0.013, 0.1654, 0.1684], ["O", "18f", 0.0438, 0.2646, 0.5898], ["H", "18f", 0.0287, 0.7894, 0.9226], ["H", "18f", 0.0862, 0.215, 0.6711]], "relaxed_in": "r²SCAN+U (U = 1 eV on Cr)", "starting_structure": "a guess, made by putting other elements into another crystal's structure, and relaxing or resizing it with learned potentials"}, "values": {"band_gap_eV": 4.4, "gap_type": "direct", "valence_top_at": "Γ", "conduction_bottom_at": "Γ", "least_direct_gap_eV": 4.4, "sizes_of_the_largest_moments_within_atomic_spheres_μB": {"Cr": 2.5}}, "measured": ["Measured on Cr(OH)3 (phase not stated): optical gap 2.4 eV (passive film on Cr, photocurrent spectroscopy).", "Measured on Cr(OH)3 (phase not stated): optical gap 2.4 eV (passive film on Cr in sulfuric acid, composition approximate, photocurrent spectroscopy)."], "ground_state": {"method": "r²SCAN+U", "program": "dft", "energy_above_hull_meV_per_atom": 0, "band_gap_eV": 2.81, "magnetic_order": "ferromagnetic"}, "notes_on_the_results": {"notes": ["Both edges belong to the majority spin."]}, "run_times": {"this_property": ["HSE06 single point with band energies (28 atoms, 32 k-points, bands at 1 k-point, spin-polarised): 27 s on 16 vCPUs (AMD EPYC)."]}}